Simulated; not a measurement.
{"series": "Loss of OH from MMe(OH)3 as a radical, in the gas", "what_changes": "the central atom, M", "about": "These values are gathered from the members' own records, and the series may have further members that aren't given here. A pair of members is compared in the methods that have both. The methods disagree on it if two put it in opposite orders, each by more than any stated margin, and it's otherwise too close to tell if one is within that margin. Signs are counted likewise. A percentage is null where the mean size is within the margin. Agreement between methods doesn't show that they're right.", "quantities": [{"quantity": "the reaction's enthalpy at 298 K, in kJ/mol", "methods_and_checks": ["Single points, in Gaussian bases, on PBE0-D3(BJ) structures, with shared vibrational and spin–orbit terms. CCSD(T) is in a triple-zeta basis, with MP2's correction to quadruple zeta. A member may never have been made. The check that follows covers only the members that are marked as within it. On 36 measured main-group bond enthalpies (nearly all to H, halogens or alkyls, and none of them to Ga or In), ωB97M-V is off by a mean of 10 kJ/mol (3.1%), and passes the marks that were set beforehand."], "members": [{"member": "SiMe(OH)3", "ωB97M-V": 570.9, "PBE0-D3(BJ)": 542.9, "r²SCAN-D4": 542.7, "ωB97M(2)": 569.8, "CCSD(T)": 569.5}, {"member": "GeMe(OH)3", "ωB97M-V": 442.2, "PBE0-D3(BJ)": 430.3, "r²SCAN-D4": 426.2, "ωB97M(2)": 452.3, "CCSD(T)": 453.5}, {"member": "SnMe(OH)3", "ωB97M-V": 384.4, "PBE0-D3(BJ)": 370.7, "r²SCAN-D4": 367.1, "ωB97M(2)": 392.0, "CCSD(T)": 390.9}], "agreement": {"margin": 4.0, "all methods": {"on_each_member's_sign": {"agree": 3, "disagree": 0}, "on_each_pair's_order": {"agree": 3, "disagree": 0}}, "PBE0-D3(BJ) against ωB97M-V": {"on_each_member's_sign": {"agree": 3, "disagree": 0}, "on_each_pair's_order": {"agree": 3, "disagree": 0}, "mean_difference": -17.9, "mean_absolute_difference_as_percent_of_the_mean_size": 3.8, "mean_absolute_difference_in_changes_between_members_as_percent_of_their_mean_size": 8.6}, "r²SCAN-D4 against ωB97M-V": {"on_each_member's_sign": {"agree": 3, "disagree": 0}, "on_each_pair's_order": {"agree": 3, "disagree": 0}, "mean_difference": -20.5, "mean_absolute_difference_as_percent_of_the_mean_size": 4.4, "mean_absolute_difference_in_changes_between_members_as_percent_of_their_mean_size": 6.5}, "ωB97M(2) against ωB97M-V": {"on_each_member's_sign": {"agree": 3, "disagree": 0}, "on_each_pair's_order": {"agree": 3, "disagree": 0}, "mean_difference": 5.53, "mean_absolute_difference_as_percent_of_the_mean_size": 1.3, "mean_absolute_difference_in_changes_between_members_as_percent_of_their_mean_size": 6.0}, "CCSD(T) against ωB97M-V": {"on_each_member's_sign": {"agree": 3, "disagree": 0}, "on_each_pair's_order": {"agree": 3, "disagree": 0}, "mean_difference": 5.47, "mean_absolute_difference_as_percent_of_the_mean_size": 1.4, "mean_absolute_difference_in_changes_between_members_as_percent_of_their_mean_size": 6.8}}}, {"quantity": "the length of the bond that breaks, in Å", "methods_and_checks": ["Relaxed in PBE0-D3(BJ), in the DFT code. On 33 measured gas-phase bond lengths, PBE0-D3(BJ) is off by a mean of 0.009 Å (0.5%), and passes the marks that were set beforehand."], "members": [{"member": "SiMe(OH)3", "PBE0-D3(BJ)": 1.648}, {"member": "GeMe(OH)3", "PBE0-D3(BJ)": 1.769}, {"member": "SnMe(OH)3", "PBE0-D3(BJ)": 1.962}]}]}